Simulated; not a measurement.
{"formula": "La2CuGaSe5", "space_group": "Cmc2_1", "property": "point defect", "of": {"defect": "Ga on La's site", "site": ["La", "4a", 0, 0.1174, 0]}, "method": {"name": "HSE06 supercell at one k-point, with the atoms held where r²SCAN+rVV10 left them after a search in PBEsol, and corrected for its size", "program": "VASP 6.6.1, with our DFT code for the band gap and the permittivities, and pydefect 0.10.1 for the correction"}, "notes": ["Charges from +2 to −2 were calculated, in a supercell of 54 atoms whose images lie 10.9 Å apart. There, at one mean-value k-point, away from Γ, VASP relaxed 19 defect structures with PBEsol, and then, with r²SCAN+rVV10, the best at each charge that the defect held. A relaxation stops, often at its first step in the second functional, once it is predicted to gain under 4 meV more in the first or 8 meV in the second, and that gain is counted. One that runs out of steps may have up to 50 meV left. The size correction (after Kumagai and Oba) uses a static permittivity of 16.7 to 18.6 by axis. Of two sites it is on the one that is lowest at a charge of 0, by 0.41 eV in PBEsol. Its other charges were started only there, and on another site its levels may differ.", "The remaining notes are on the crystal's structure and ground state.", "r²SCAN+rVV10 puts Cu's and Ag's filled d levels too high, so such a compound's gap is typically 0.6 to 1.1 eV too narrow, and can close."], "caution": "Some of these results are doubtful; see the notes after them.", "structure": {"cell": {"a": 4.085, "b": 17.989, "c": 11.919}, "sites": [["La", "4a", 0, 0.1174, 0], ["La", "4a", 0, 0.1323, 0.3838], ["Cu", "4a", 0, 0.2457, 0.6018], ["Ga", "4a", 0, 0.4259, 0.2312], ["Se", "4a", 0, 0.0434, 0.6251], ["Se", "4a", 0, 0.2933, 0.0264], ["Se", "4a", 0, 0.3136, 0.3373], ["Se", "4a", 0, 0.3614, 0.6894], ["Se", "4a", 0, 0.4992, 0.903]], "relaxed_in": "r²SCAN+rVV10", "starting_structure": "a calculated one from the Alexandria database"}, "values": {"host_band_gap_eV": 1.4, "stable_charges": [0, -1, -2], "further_charges_may_be_stable": true, "transition_levels": [{"charges": "0/-1", "above_valence_band_eV": 1.25, "below_conduction_band_eV": 0.15}, {"charges": "-1/-2", "above_valence_band_eV": 1.33, "below_conduction_band_eV": 0.07}]}, "ground_state": {"method": "r²SCAN+rVV10", "program": "our DFT code", "energy_above_hull_meV_per_atom": 43, "magnetic_order": "none"}, "notes_on_the_results": {"notes": ["VASP then ran HSE06 on three of the defect's structures and on the perfect cell, with the atoms held. Those are the states that were stable in r²SCAN or might become so, and the hybrid hasn't tested any other charge. The valence-band top is the perfect cell's highest level, moved by r²SCAN's step from its k-point to the true top, and the gap of 1.4 eV is HSE06's by our DFT code.", "As the Fermi level rises through the gap, the defect's charge seems to go from 0 to −1, then −2. (0/−1) lies 1.25 eV above the valence-band top and 0.15 eV below the conduction-band bottom. (−1/−2) lies 1.33 eV above the valence-band top and 0.07 eV below the conduction-band bottom. No positive state was found to be stable in the gap.", "Counting from the valence-band top, the study from r²SCAN+rVV10's energies, in the same gap, has (0/−1) at 1.07 eV; (−1/−2) at 1.31 eV.", "At a charge of 0, it has 3 Se at 2.32 to 2.36 Å and 2 Cu at 3.53 to 3.59 Å, where La had 8 Se at 3.07 to 3.25 Å and 2 Cu at 3.42 Å (of which 5 Se are now 4.11 to 5.18 Å away), and lies 2.0 Å off the site. At a charge of −1, with one unpaired electron and 48% of the atoms' spin on one Ga, it has 3 Se at 2.50 to 2.53 Å and 2 Cu at 3.28 Å, where La had 8 Se at 3.07 to 3.25 Å and 2 Cu at 3.42 Å (of which 5 Se are now 3.68 to 4.33 Å away), and lies 1.1 Å off the site. At a charge of −2, it has 2 Cu at 3.03 to 3.10 Å, 8 Se at 3.06 to 3.47 Å, 2 Ga at 3.87 Å and 2 La at 4.00 to 4.05 Å, where La had 8 Se at 3.07 to 3.25 Å, 2 Cu at 3.42 Å, 2 Ga at 3.88 Å and 2 La at 4.08 Å.", "Much of the conduction-band bottom lies on La, whose 4f levels r²SCAN+rVV10 misplaces, so the defect's levels are less sure than usual. That near the conduction-band bottom, and at so high a charge, (−1/−2) may not lie in the gap at all, given the error of the correction for the cell's size.", "At a charge of 0 it has moved so far that it is really an interstitial beside a vacancy. An electron that might trap itself beside it wasn't sought. Only the nearest neighbours are listed, so longer bonds may be left out.", "The study in r²SCAN has these doubts, which the hybrid hasn't tested. A separate search, for the crystal's doping limits, found this defect lower, with a formation energy at the valence-band top of 3.56 eV at a charge of −2, though perhaps on another site. So a stable charge or a level may be missing or wrong here.", "The charge −1 is stable by only 0.04 eV, which is within this method's error, so it may not be stable at all."], "on_the_method": {"known_error": "This sort of defect wasn't checked systematically, but donors' levels deeper than 0.1 eV were 0.3 eV from measured ones on average, and anion vacancies' 0.5 eV."}}, "run_times": {"this_property": ["Our DFT code, r²SCAN single point, 2 runs (18 atoms): 20 s (24 k-points) and 55 s (120 k-points) on 4 vCPUs (AMD EPYC).", "Our DFT code, r²SCAN single point with band energies (18 atoms, 81 k-points, bands at 86 k-points): 35 s on 16 vCPUs (AMD EPYC).", "Our DFT code, r²SCAN single point with band energies, 2 runs (18 atoms, 81 k-points, bands at 4 k-points): 42 to 49 s each on 4 vCPUs (AMD EPYC).", "Our DFT code, HSE06 single point (18 atoms, 60 k-points): 5.3 min on 32 vCPUs (AMD EPYC).", "Our DFT code, r²SCAN DFPT Γ-point phonons, permittivity and Born charges with their ground state (18 atoms, 81 k-points, 192-point k-mesh for the density and further k-points of its own for the field's response): 5.6 min on 16 vCPUs (AMD EPYC).", "pydefect, finite-size charge corrections, 19 runs: 2 to 3 s each on 4 vCPUs, summing to 40 s.", "Its runs, timed or not, include those on the perfect crystal, and the semilocal search for the defect's structures."]}}